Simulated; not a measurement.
{"formula": "Ti3Zn3C", "space_group": "Fd-3m", "property": "plasma frequency and Fermi velocity", "method": {"name": "r²SCAN", "program": "The DFT code and BoltzTraP2 26.3.1", "known_error": "In our tests on 28 metals, its plasma frequencies missed the measured ones by 13% in the median and were mostly too high, most of all in the magnets Fe and FeSn, at 1.7 and 2.6 times the measured."}, "notes": ["BoltzTraP2 interpolated the bands from 969 irreducible k-points. The sums over the Fermi surface are at 300 K, without spin–orbit coupling. The plasma frequency is Drude's, unscreened. All electrons are taken to have one mean free path λ, which isn't calculated. Correlations that make electrons heavier are left out.", "These are the figures of the magnetic order that is given, and can change much with that order."], "caution": "The crystal's structure or ground state is in some doubt; see the notes after the results.", "structure": {"origin_choice": 2, "cell": {"a": 11.499}, "sites": [["Ti", "48f", 0.4417, 0.125, 0.125], ["Zn", "16c", 0, 0, 0], ["Zn", "32e", 0.2088, 0.2088, 0.2088], ["C", "16d", 0.5, 0.5, 0.5]], "relaxed_in": "r²SCAN", "starting_structure": "a calculated one from the Materials Project"}, "values": {"plasma_frequency_eV": 1.89, "rms_fermi_velocity_1e5_m_per_s": 1.93, "resistivity_times_mean_free_path_1e-16_ohm_m2": 28.7, "spin_polarisation_of_current_percent": 34}, "ground_state": {"method": "r²SCAN", "program": "dft", "energy_above_hull_meV_per_atom": 0, "magnetic_order": "ferromagnetic"}, "notes_on_the_results": {"notes": ["The mean plasma frequency is 1.55 eV for the majority spin and 1.09 eV for the minority spin, which add in squares. In these sums the two spins have 0.32 and 0.17 states per eV and atom, with root-mean-square velocities of 1.96 and 1.88 × 10⁵ m/s. With one relaxation time, the current's spin polarisation is 34%, in favour of the majority spin.", "The remaining notes are on the crystal's structure and ground state.", "DFT often gives a metal weak moments that the real one lacks, so this one's may not be real."]}, "run_times": {"this_property": ["r²SCAN single point with band energies, 12 runs (28 atoms, 6×6×6 k-mesh, spin-polarised): from 23 s (bands at 16 k-points) to 4.1 min (bands at 484 k-points) on 16 vCPUs, summing to 20 min.", "BoltzTraP2, band interpolation and Boltzmann transport, 6 runs (28 atoms): from 5 s (24 bands, 16 irreducible k-points) to 41 s (23 bands, 969 irreducible k-points) on 4 vCPUs (AMD EPYC), summing to 85 s.", "Together these used 5.6 vCPU-hours."]}}